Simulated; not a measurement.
{"formula": "Ba2SmInSe5", "space_group": "Cmc2_1", "property": "a lanthanide's 4f levels, the gap with them, and whether a valence holds", "method": {"name": "r²SCAN+U on the 4f shell, starting from the crystal as relaxed in r²SCAN+rVV10", "program": "our DFT code", "settings": {"U": 5, "valence": 3}, "run_in": "r²SCAN+U, with Sm³⁺ and U = 5 eV", "in_general": "The crystal is recalculated, unmoved, with U on the 4f electrons, their spins usually parallel, without spin–orbit coupling or multiplets. Gaps are mostly too narrow: at U = 5 eV, EuO gets 0.3 eV in its measured cell, against 0.9 measured (Steeneken, arXiv:1203.6771), and less if relaxed without U. Trivalent ions' 4f levels lie too low against anions' states (empty ones by 1.5–2.5 eV in four oxides), widening Ce³⁺'s gaps. Our DFT code or VASP gives the states and their weights on the 4f shell, and our own scripts steer the shell to its valence and read the levels from those weights.", "caveats": ["This method tends to put a trivalent ion's 4f levels too low against an anion's states. At U = 5 eV, measured gaps put that error at 1.5 to 2.5 eV for the empty levels of four oxides. Filled levels seem at least as far off, and the error may be different beside other anions.", "The U of 5 eV was chosen here among published values, partly by the measured gaps of the lanthanides' sesquioxides, which may have included this crystal.", "Our PAW files hold the 4f electrons of Sm in the core, as those of a trivalent ion, so its 4f moments and levels are left out unless a method treats that shell by name."]}, "structure": {"cell": {"a": 4.302, "b": 18.905, "c": 13.325}, "sites": [["Ba", "4a", 0, 0.1164, 0], ["Ba", "4a", 0, 0.1312, 0.3675], ["Sm", "4a", 0, 0.211, 0.6646], ["In", "4a", 0, 0.4486, 0.2449], ["Se", "4a", 0, 0.0481, 0.6322], ["Se", "4a", 0, 0.2909, 0.021], ["Se", "4a", 0, 0.3143, 0.3158], ["Se", "4a", 0, 0.3588, 0.6813], ["Se", "4a", 0, 0.4948, 0.9166]], "relaxed_in": "r²SCAN+rVV10", "starting_structure": "a measured one from the Crystallography Open Database"}, "values": {"band_gap_with_the_4f_electrons_by_r²SCAN+U_in_eV": 1.14, "position_of_the_highest_filled_4f_level_by_r²SCAN+U_in_eV": -4.9, "position_of_the_lowest_empty_4f_level_by_r²SCAN+U_in_eV": 1.2, "whether_the_4f_shell_keeps_its_valence_in_r²SCAN+U": true}, "notes_on_the_results": {"notes": ["4f levels: our DFT code calculated the crystal again in r²SCAN+U, with U − J = 5 eV on Sm's 4f electrons, which are in the valence, without spin–orbit coupling and without moving an atom. It started Sm as Sm³⁺, 4f⁵, with all 4f spins parallel. Its U acts on the neutral atom's orbitals, made orthogonal to their neighbours'.", "The shell keeps that count. Its empty orbitals take 0.14 electrons more, by mixing with the neighbours' states.", "The highest filled 4f level is centred 4.9 eV below the top of the filled states that are less than half 4f, and the lowest empty one 1.2 eV above that top. This method tends to put a trivalent ion's 4f levels too low against an anion's states. At U = 5 eV, measured gaps put that error at 1.5 to 2.5 eV for the empty levels of four oxides. Filled levels seem at least as far off, and the error may be different beside other anions.", "Band gap with the 4f electrons: 1.14 eV, from states that are 2% 4f to states that are 98% 4f.", "The spin moment on Sm, by Hirshfeld's partition, is 5.12 μB, and the net spin moment 5.00 μB per formula unit. By Hund's rules the free ion has an orbital moment too, which is left out here, and which opposes the spin, for J = 5/2 and gJ = 0.71 μB.", "Which orbitals start filled was chosen by a search in PBEsol+U, which doesn't prove that no filling is lower.", "That search and a first r²SCAN+U run were in our DFT code. The final run began from the first one's filling, and was free to descend from it to a nearby lower state.", "Our comparisons with measurement were made on an earlier build, with other PAW data, and haven't been repeated on this one."]}, "run_times": {"this_calculation": ["Our DFT code, r²SCAN+U ground state and band edges, after a search of 4f occupations in PBEsol+U (18 atoms, 20 k-points, spin-polarised): 25 min on 16 vCPUs (Intel Xeon).", "Our DFT code, r²SCAN+U ground state and band edges, from the first run's 4f occupations (18 atoms, 20 k-points, spin-polarised): 55 s on 16 vCPUs (Intel Xeon).", "Together these used 7.0 vCPU-hours."]}}